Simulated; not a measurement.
{"formula": "Pd3AuO6", "space_group": "Cmmm", "property": "magnetic ground state among collinear orders", "method": {"name": "r²SCAN", "program": "dft", "known_error": "On oxides and halides that come out as metals without a U in our tests, it told rightly whether a magnet has a net moment or is an antiferromagnet in 25 of 44, and gave moments to 32 of 38 that have no magnetic order. Its competing phases and elements may have used any of our builds. Put on one zero, their energies agreed within 0.13 meV per atom in nine of ten, but about one magnetic run in fifty ended in another state."}, "notes": ["The values leave out spin–orbit coupling."], "structure": {"cell": {"a": 7.428, "b": 10.125, "c": 3.101}, "sites": [["Pd", "2a", 0, 0, 0], ["Pd", "4f", 0.25, 0.25, 0.5], ["Au", "2b", 0.5, 0, 0], ["O", "4j", 0, 0.3524, 0.5], ["O", "8p", 0.1956, 0.1306, 0]], "relaxed_in": "r²SCAN", "starting_structure": "a calculated one from the Open Quantum Materials Database"}, "values": {"magnetic_order": "none", "kind_of_order_is_decided_in_this_method": true, "net_moment_μB_per_formula_unit": 0.0}, "ground_state": {"method": "r²SCAN", "program": "dft", "energy_above_hull_meV_per_atom": 38}, "notes_on_the_results": {"notes": ["No lower state came from starting with parallel or opposed spins. The first, coarse run had moments, which died in the relaxation."]}}